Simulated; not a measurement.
{"formula": "SrPtIn3", "space_group": "I4mm", "property": "plasma frequency and Fermi velocity", "method": {"name": "r²SCAN", "program": "The DFT code and BoltzTraP2 26.3.1", "known_error": "In our tests on 28 metals, its plasma frequencies missed the measured ones by 13% in the median and were mostly too high, most of all in the magnets Fe and FeSn, at 1.7 and 2.6 times the measured."}, "notes": ["BoltzTraP2 interpolated the bands from 153 irreducible k-points. The sums over the Fermi surface are at 300 K, without spin–orbit coupling. The plasma frequency is Drude's, unscreened. All electrons are taken to have one mean free path λ, which isn't calculated. Correlations that make electrons heavier are left out."], "structure": {"cell": {"a": 4.642, "c": 11.925}, "sites": [["Sr", "2a", 0, 0, 0], ["Pt", "2a", 0, 0, 0.384], ["In", "2a", 0, 0, 0.605], ["In", "4b", 0, 0.5, 0.2651]], "relaxed_in": "r²SCAN", "starting_structure": "a calculated one from the Alexandria database"}, "values": {"plasma_frequency_eV": 5.37, "rms_fermi_velocity_1e5_m_per_s": 8.14, "resistivity_times_mean_free_path_1e-16_ohm_m2": 14.5, "lowest_plasma_frequency_eV": 5.15, "highest_plasma_frequency_eV": 5.47, "resistivity_times_mean_free_path_along_best_axis_1e-16_ohm_m2": 13.3, "resistivity_times_mean_free_path_along_worst_axis_1e-16_ohm_m2": 17.7}, "ground_state": {"method": "r²SCAN", "program": "dft", "energy_above_hull_meV_per_atom": 33, "magnetic_order": "none"}, "notes_on_the_results": {"notes": ["The plasma frequency is 5.47 eV in the ab plane and 5.15 along c, with a root mean square of 5.37. On their own k-mesh, these sums have 0.43 states per eV and atom at the Fermi level.", "The resistivity times λ is 13.3 × 10⁻¹⁶ Ω m² in the ab plane and 17.7 along c, with a harmonic mean of 14.5."]}, "run_times": {"this_property": ["r²SCAN single point with band energies, 3 runs (5 atoms, 400 k-points): from 29 s (bands at 65 k-points) to 41 s (bands at 320 k-points) on 4 vCPUs (Intel Xeon), summing to 1.7 min.", "BoltzTraP2, band interpolation and Boltzmann transport, 2 runs (5 atoms, 4 bands): 9 s (153 irreducible k-points) and 10 s (65 irreducible k-points) on 4 vCPUs (AMD EPYC).", "Together these used 8.1 vCPU-minutes."]}}